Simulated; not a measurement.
{"reaction": "TeH(NMe2) → Te + HNMe2", "what": "Reductive elimination of H–NMe2 from (dimethylamido)hydridotellurium, in the gas", "ligands": {"NMe2": "dimethylamido"}, "about": "Each species is calculated as one uncharged molecule in vacuum, in its lowest form found, whatever its form in a real solid, liquid or vapour. Molecules are chosen to fill series, and some have never been made.", "series": ["Reductive elimination of H–NMe2 from MH(NMe2), in the gas", "Reductive elimination of H–X from TeHX, in the gas"], "method": {"program": "The DFT code, in Gaussian basis sets, with all electrons and scalar relativity (X2C).", "structures": "Shapes, conformers and spins were searched with the learned potential OrbMol-v2. The lowest few of each spin were then relaxed in PBE0-D3(BJ), which also gave the harmonic vibrations. That used x2c-TZVPPall on C and H, and the energies' basis on other atoms.", "energies": "Single points on those structures, each with a search for lower electronic states, in x2c-TZVPPall (quadruple zeta from K on) with added diffuse functions, and with no counterpoise correction. Open shells are unrestricted, and so is a singlet where that lowers it. Each species has the spin that is lowest in ωB97M-V, which is the main method. ωB97M(2) is a double hybrid.", "CCSD(T)": "On restricted Hartree–Fock orbitals, in x2c-TZVPPall, plus MP2's change on going to x2c-QZVPPall with added diffuse functions. Hf to Hg instead have cc-pwCVTZ-PP and cc-pwCVQZ-PP, with core potentials. The valence is correlated, with any shells just under it, and the rest is frozen. It isn't extrapolated to a complete basis.", "thermal_terms": "An ideal gas at 1 bar, of rigid rotors with PBE0-D3(BJ)'s unscaled harmonic vibrations. The entropy of modes under about 100 cm⁻¹ is damped by Grimme's formula. Only one conformer counts, so entropies and free energies of floppy molecules are rough. All the methods share these terms, and the spin–orbit shift.", "charges_and_bond_orders": "Intrinsic charges and spin populations come from the DFT code's own form of intrinsic atomic orbitals, and bond orders are Wiberg–Mayer indices in similar orbitals.", "spin_orbit_coupling": "Only degenerate radicals' first-order lowering is counted, from their PBE0 orbitals, or for a free atom from the DFT code's built-in PBE atom."}, "check_against_measurements": "This reaction counts as unchecked, as the check had too few cases like it. On 16 measured enthalpies of reductive elimination (of H2, CH4, SiH4 or a halogen, mostly from groups 13 and 14), ωB97M-V is off by a mean of 11 kJ/mol (3.7%), and passes the marks that were set beforehand.", "check_of_the_search": "Of 139 random reactions that were searched again, with 2.5 times the effort and other random starts, 0 of 263 species and 2 of 32 saddles came out over 4 kJ/mol lower. The largest fall in a barrier was 41 kJ/mol (13%). The reaction enthalpies moved by a mean of 0.1 kJ/mol (0.04%). That leaves out 1 whose repeat hadn't ended.", "doubts": ["Te has a degenerate ground state, whose spin–orbit lowering (about 27 kJ/mol to first order) is treated only roughly, and may be missed in part or wholly. Every method shares that error."], "products_less_reactants": {"enthalpy_at_298_K_kJ_per_mol": {"ωB97M-V": 47.9, "PBE0-D3(BJ)": 58.1, "r²SCAN-D4": 55.9, "ωB97M(2)": 59.3, "CCSD(T)": 55.0}, "agreement": "The 5 values agree on its sign. They span 11 kJ/mol, or 24% of ωB97M-V's.", "its_parts_kJ_per_mol": {"ωB97M-V electronic energy": 61.9, "spin–orbit shift": -26.6, "PBE0-D3(BJ) zero-point energy": 10.8, "heating to 298 K": 1.8}, "PBE0-D3(BJ)_entropy_at_298_K_J_per_mol_K": 124, "ωB97M-V_Gibbs_energy_at_1_bar_kJ_per_mol": {"298 K": 11, "500 K": -14, "700 K": -37}, "D3(BJ)_dispersion's_part_of_PBE0's_value_kJ_per_mol": 10.3}, "barrier": {"path": "One step, in the reactant's spin, in which a hydrogen moves from the centre to the ligand, which leaves. No other mechanism was searched, and one may be faster. No saddle in the product's spin was searched, nor the crossing to it, so the real rate may be higher or lower by powers of ten.", "search": "It's the lowest found in 16 tries with the learned potential OrbMol-v2, refined in PBE0-D3(BJ). It was followed downhill to both sides in PBE0-D3(BJ) too.", "check_against_measurements": "This reaction counts as unchecked, as the check had too few cases like it. A check on 9 measured activation energies (of β-hydride elimination from alkyls of B, Al and Ga, and of the decay of SiH4, Si2H6 and GeH4) missed its marks, as only 5 gave a saddle in PBE0. With ωB97M-V added for such saddles, 9 of the same cases give one, and ωB97M-V is off by a mean of 10 kJ/mol (6.3%), and most on Si2H6, whose saddle lies under its products. Its changes between like molecules are 83% off, and too few are clear for a verdict.", "notes": ["The saddle is a singlet, and leads to products of that spin or to their complex. Reaching the triplet product needs a change of spin, and a saddle in that spin may lie lower."], "from_the_separate_reactants_to_the_saddle_without_tunnelling": {"enthalpy_at_298_K_kJ_per_mol": {"ωB97M-V": 140.9, "PBE0-D3(BJ)": 129.9, "r²SCAN-D4": 123.3, "ωB97M(2)": 136.0, "CCSD(T)": 131.6}, "agreement": "The 5 values agree on its sign. They span 18 kJ/mol, or 12% of ωB97M-V's.", "its_parts_kJ_per_mol": {"ωB97M-V electronic energy": 147.8, "spin–orbit shift": -1.9, "PBE0-D3(BJ) zero-point energy": -4.1, "heating to 298 K": -0.9}, "PBE0-D3(BJ)_entropy_at_298_K_J_per_mol_K": -5, "ωB97M-V_Gibbs_energy_at_1_bar_kJ_per_mol": {"298 K": 142, "500 K": 144, "700 K": 145}, "D3(BJ)_dispersion's_part_of_PBE0's_value_kJ_per_mol": -0.1}, "saddle_in_PBE0-D3(BJ)": {"imaginary_wavenumber_cm⁻¹": 1435, "breaking": [{"bond": "Te–H", "length_Å": 1.741, "order": 0.71}, {"bond": "Te–N", "length_Å": 2.161, "order": 0.92}], "forming": [{"bond": "N–H", "length_Å": 1.538, "order": 0.24}], "moving_hydrogen's_intrinsic_charge_e": 0.16, "centre's_intrinsic_charge_e": -0.03, "atoms_Å": "Te 0.000 0.000 0.000; H 0.835 -0.963 -1.186; C -0.049 -3.027 0.141; N -0.262 -1.979 -0.827; C -1.469 -2.110 -1.605; H 0.916 -2.889 0.629; H -0.047 -3.994 -0.374; H -0.827 -3.041 0.917; H -2.374 -2.043 -0.984; H -1.513 -1.321 -2.356; H -1.463 -3.079 -2.115"}}, "rates": {"method": "Transition-state theory for this one path, with no tunnelling or recrossing. It's capped where the step or its reverse would outrun the collisions of hard spheres 5 Å across. No saddle in the product's spin was searched, nor the crossing to it, so the real rate may be higher or lower by powers of ten. It's the forward rate alone, in the high-pressure limit, so a small molecule at a reactor's pressure can be far slower, and a surface far faster. The rates aren't checked against measurements, and an error of 10 kJ/mol changes one 8-fold at 300 °C. The methods share their entropies, whose error can be tenfold too, and isn't in the spread.", "200 °C": {"log10_of_the_rate_per_s": {"ωB97M-V": -2.8, "PBE0-D3(BJ)": -1.6, "r²SCAN-D4": -0.9, "ωB97M(2)": -2.3, "CCSD(T)": -1.8}, "spread_across_methods_in_powers_of_ten": 1.9, "in_ωB97M-V": {"set_by": "the saddle", "ΔH_kJ_per_mol": 140, "log10_of_the_prefactor_of_exp(−ΔH/RT)_per_s": 12.6}}, "300 °C": {"log10_of_the_rate_per_s": {"ωB97M-V": -0.1, "PBE0-D3(BJ)": 0.9, "r²SCAN-D4": 1.5, "ωB97M(2)": 0.4, "CCSD(T)": 0.8}, "spread_across_methods_in_powers_of_ten": 1.6, "in_ωB97M-V": {"set_by": "the saddle", "ΔH_kJ_per_mol": 139, "log10_of_the_prefactor_of_exp(−ΔH/RT)_per_s": 12.6}}, "400 °C": {"log10_of_the_rate_per_s": {"ωB97M-V": 1.9, "PBE0-D3(BJ)": 2.7, "r²SCAN-D4": 3.3, "ωB97M(2)": 2.3, "CCSD(T)": 2.6}, "spread_across_methods_in_powers_of_ten": 1.4, "in_ωB97M-V": {"set_by": "the saddle", "ΔH_kJ_per_mol": 139, "log10_of_the_prefactor_of_exp(−ΔH/RT)_per_s": 12.6}}}, "species": [{"species": "TeH(NMe2)", "name": "(dimethylamido)hydridotellurium", "formula": "C2H7NTe", "spin": "singlet", "starts_relaxed": {"by the learned potential": 24, "by DFT, until clearly higher": 1}, "in_PBE0-D3(BJ)": {"bonds_to_the_centre": [{"ligand": "H", "count": 1, "distances_Å": {"Te–H": 1.679}, "bond_order": 0.94, "relaxed_force_constant_N_per_m": 244, "ligand's_intrinsic_charge_e": -0.06}, {"ligand": "NMe2", "count": 1, "distances_Å": {"Te–N": 2.016}, "bond_order": 0.92, "relaxed_force_constant_N_per_m": 251, "ligand's_intrinsic_charge_e": -0.26}], "angles_degrees": {"H–Te–N": [97]}, "centre's_charge_e": {"intrinsic": 0.32, "Bader": 0.66}, "dipole_moment_D": 0.98, "highest_filled_level_eV": -6.26, "orbital_gap_eV": 5.22, "zero_point_energy_kJ_per_mol": 232.2, "entropy_at_298_K_J_per_mol_K": 331, "strongest_harmonic_infrared_bands_[cm⁻¹,km/mol]": [[691, 42], [981, 46], [2040, 88], [2967, 142], [3052, 80]], "atoms_Å": "Te 0.000 0.000 0.000; H 0.848 -0.822 -1.194; C -0.851 -2.647 0.946; N -1.376 -1.428 0.366; C -2.282 -1.698 -0.731; H -0.213 -2.416 1.798; H -0.268 -3.249 0.231; H -1.687 -3.261 1.296; H -3.106 -2.320 -0.364; H -2.699 -0.768 -1.115; H -1.803 -2.234 -1.566"}}, {"species": "Te", "name": "tellurium atom", "formula": "Te", "spin": "triplet", "⟨S²⟩_in_ωB97M-V": 2.003, "spins_tried": ["singlet", "triplet"], "electronic_energies_of_other_low_spins_over_this_one_kJ_per_mol": {"broken-symmetry singlet (a mixture of spins, with ⟨S²⟩ = 1.01 in ωB97M-V)": {"ωB97M-V": 29.7, "PBE0-D3(BJ)": 32.4, "r²SCAN-D4": 31.2, "ωB97M(2)": 35.5}}, "in_PBE0-D3(BJ)": {"centre's_intrinsic_spin_population": 2.0, "dipole_moment_D": 0.0, "highest_filled_level_eV": -6.29, "orbital_gap_eV": 2.26, "zero_point_energy_kJ_per_mol": 0.0, "entropy_at_298_K_J_per_mol_K": 183, "atoms_Å": "Te 0.000 0.000 0.000"}}, {"species": "HNMe2", "name": "dimethylamine", "formula": "C2H7N", "smiles": "CNC", "spin": "singlet"}], "run_times": ["search over shapes, conformers and spins, with the learned potential OrbMol-v2, 2 runs (10 to 11 atoms): 16 to 36 s each on 4 vCPUs (AMD EPYC).", "PBE0-D3(BJ) relaxations and vibrations, in the DFT code, 3 runs (1 to 11 atoms): 17 to 138 s each on 4 vCPUs (AMD EPYC).", "single points in four functionals, with PBE0's charges and bond orders, in the DFT code, 5 runs (1 to 11 atoms): 12 to 154 s each on 4 vCPUs (AMD EPYC).", "PBE0 single points without and with spin–orbit coupling, in the DFT code, 4 runs (1 to 11 atoms): 4 to 14 s each on 4 vCPUs (AMD EPYC).", "CCSD(T) in a triple-zeta basis, and MP2 in a quadruple-zeta one, in the DFT code, 2 runs (11 atoms): 26 to 32 s each on 16 vCPUs (AMD EPYC, Intel Xeon).", "CCSD(T) in a triple-zeta basis, and MP2 in a quadruple-zeta one, in the DFT code (1 atoms): 10 s on 4 vCPUs (AMD EPYC).", "CCSD(T) in a triple-zeta basis, and MP2 in a quadruple-zeta one, in the DFT code (10 atoms): 11 s on 8 vCPUs (AMD EPYC).", "search for the saddle point, with the learned potential OrbMol-v2 (11 atoms): 100 s on 4 vCPUs (AMD EPYC).", "PBE0-D3(BJ) saddle search and vibrations, in the DFT code (11 atoms): 224 s on 4 vCPUs (AMD EPYC)."]}